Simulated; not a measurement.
{"formula": "TlAsSe2", "space_group": "P2_1/c", "property": "relaxed structure and ground state", "method": {"name": "HSEsol", "program": "dft", "in_general": "The crystal is relaxed with density functional theory in a plane-wave PAW code, using HSEsol, a hybrid of PBEsol with a quarter of exact exchange at short range, with spin. DFT starts from a learned potential's guess (PET-MAD or PET-OMat) where that lies near the starting structure, and from the starting structure too where the guess goes far. A few collinear magnetic orders are tried wherever a moment survives, and the relaxation keeps the starting symmetry unless such an order lowers it. All this is at 0 K, for perfectly ordered crystals, without zero-point energy, spin–orbit coupling, a Hubbard U or long-range dispersion forces. Here r²SCAN relaxes each crystal first and searches its magnetic orders. HSEsol then relaxes it again on a coarser k-mesh, and its energy is corrected to the usual mesh by the change that r²SCAN shows between the two. In HSE06, where we tested it, that leaves an error of about 2 meV per atom in an insulator, and up to 20 in a metal. Where both functionals give a crystal no moments and a gap of over 0.15 eV, and r²SCAN shows that the coarser mesh displaces its structure, that is corrected in the same way.", "caveats": ["Spin–orbit coupling, which is left out, may narrow this gap. In our tests on 202 insulators with thallium, pooled over methods from PBE and r²SCAN to hybrids and G₀W₀, it took 0.15 eV off the gap in the median, and up to 1.0.", "HSEsol keeps HSE06's screening length, which HSE06's authors chose partly by its agreement with 13 solids' measured band gaps, and this crystal may have been among them."]}, "values": {"volume_Å3_per_atom": 27.16, "density_g_per_cm3": 6.68, "formation_energy_eV_per_atom": -0.249, "band_gap_eV": 1.41, "least_direct_gap_eV": 1.41, "magnetic_order": "none"}, "structure": {"cell": {"a": 6.223, "b": 23.654, "c": 12.472, "beta": 108.74}, "sites": [["Tl", "4e", 0.0654, 0.175, 0.274], ["Tl", "4e", 0.1399, 0.5672, 0.6056], ["Tl", "4e", 0.166, 0.0825, 0.6236], ["Tl", "4e", 0.3384, 0.1691, 0.998], ["As", "4e", 0.204, 0.7099, 0.0014], ["As", "4e", 0.3437, 0.6905, 0.7432], ["As", "4e", 0.3954, 0.5511, 0.3495], ["As", "4e", 0.4237, 0.0542, 0.3942], ["Se", "4e", -0.0287, 0.6935, 0.7533], ["Se", "4e", 0.1428, 0.6926, 0.4815], ["Se", "4e", 0.2264, 0.0583, 0.1611], ["Se", "4e", 0.2236, 0.5583, 0.1445], ["Se", "4e", 0.3354, 0.0456, 0.8692], ["Se", "4e", 0.3411, 0.5441, 0.8912], ["Se", "4e", 0.4564, 0.1967, 0.5513], ["Se", "4e", 0.4198, 0.712, 0.2098]], "relaxed_in": "HSEsol", "starting_structure": "a measured one from the Crystallography Open Database", "before_relaxation": {"space_group": "P2_1/c", "cell": {"a": 6.243, "b": 23.633, "c": 12.356, "beta": 106.66}, "sites": [["Tl", "4e", 0.0498, 0.1782, 0.2779], ["Tl", "4e", 0.1452, 0.5642, 0.6038], ["Tl", "4e", 0.152, 0.0743, 0.6166], ["Tl", "4e", 0.3366, 0.1716, 0.9951], ["As", "4e", 0.2152, 0.7027, 0.0051], ["As", "4e", 0.3765, 0.6894, 0.7474], ["As", "4e", 0.4101, 0.554, 0.3598], ["As", "4e", 0.4202, 0.0562, 0.3914], ["Se", "4e", 0.0105, 0.6903, 0.7627], ["Se", "4e", 0.1473, 0.6957, 0.4812], ["Se", "4e", 0.2256, 0.065, 0.1639], ["Se", "4e", 0.2292, 0.5674, 0.1479], ["Se", "4e", 0.3398, 0.0442, 0.8714], ["Se", "4e", 0.345, 0.5416, 0.885], ["Se", "4e", 0.4364, 0.1938, 0.5487], ["Se", "4e", 0.4432, 0.7148, 0.2196]]}}, "measured": ["Measured at an unlisted temperature: a = 6.243 Å, b = 23.633 Å, c = 12.356 Å and β = 106.66° (Wacker and Kutoglu, Zeitschrift für Kristallographie - New Crystal Structures, 2003; COD 8100311). The relaxed volume is 0.5% smaller. In the measured cell, the relaxed fractional coordinates put every atom within 0.26 Å of its measured place."], "notes_on_the_results": {"notes": ["Relaxed TlAsSe₂: space group P2_1/c, 64 atoms in the primitive cell, 27.16 Å³ per atom, 6.68 g/cm³", "Neighbours: Tl1 and Tl3 have 7 Se at 3.03 to 3.61 Å. Tl2 has 6 Se at 3.06 to 3.42 Å, 1 As at 3.41 Å and 1 Tl at 3.72 Å [1 more Se at 3.83 Å]. Tl4 has 7 Se at 3.14 to 3.61 Å, 1 As at 3.48 Å and 1 Tl at 3.72 Å [2 more As at 4.04 to 4.13 Å]. As1 has 3 Se (1 at 2.34, 1 at 2.43 and 1 at 2.51 Å) [AsSe₃ trigonal pyramid]. As2 and As3 have 3 Se at 2.34 to 2.47 Å and 1 Tl at 3.41 to 3.48 Å. As4 has 4 Se at 2.38 to 2.77 Å. Se1 has 1 As at 2.36 Å and 3 Tl (1 at 3.13, 1 at 3.16 and 1 at 3.29 Å). Se2 and Se5 have 1 As at 2.34 Å and 4 Tl at 3.03 to 3.35 Å. Se3 has 2 As at 2.40 and 2.77 Å (87° apart) and 4 Tl at 3.06 to 3.52 Å. Se4, Se6, Se7 and Se8 have 2 As at 2.38 to 2.62 Å (92 to 97° apart) and 3 Tl at 3.21 to 3.61 Å.", "DFT ends in this structure both from the starting structure and from a learned potential's guess. Those two relaxations were in r²SCAN, from whose result HSEsol went on.", "Formation energy: −0.249 eV per atom, from hcp Tl (space group P6_3/mmc), black As (space group Cmce; HSEsol puts this form 19 meV per atom lower than grey As) and trigonal Se (space group P3_121).", "Magnetism: no moments.", "r²SCAN had relaxed the crystal to 29.04 Å³ per atom.", "Band gap (HSEsol): 1.41 eV, direct, at a point near k = (0.5, 0.28, 0). Spin–orbit coupling, which is left out, may narrow this gap. In our tests on 202 insulators with thallium, pooled over methods from PBE and r²SCAN to hybrids and G₀W₀, it took 0.15 eV off the gap in the median, and up to 1.0. On this structure r²SCAN's gap is 1.17 eV, and direct. Here k is in the reciprocal axes of the conventional cell."]}, "run_times": {"this_calculation": ["The learned potential PET-MAD, first guess at the structure, which DFT may not use (64 atoms): 17 s on 4 vCPUs (Intel Xeon).", "r²SCAN single point, 4 runs (64 atoms): from 50 s (8 k-points, spin-polarised) to 6.1 min (48 k-points) on 16 vCPUs, summing to 8.8 min.", "r²SCAN single point, 2 runs (64 atoms, 2 k-points): 38 s each on 4 vCPUs (AMD EPYC).", "r²SCAN relaxation, 6 runs (64 atoms): from 72 s (6 k-points, 6 steps) to 21 min (48 k-points, 15 steps) on 16 vCPUs, summing to 35 min.", "HSEsol relaxation (64 atoms, 2 k-points, 20 steps): 4.7 h on 32 vCPUs (Intel Xeon).", "HSEsol single point (64 atoms, 2 k-points): 4.7 min on 32 vCPUs (AMD EPYC).", "r²SCAN single point with band energies, 3 runs (64 atoms, 8 k-points): from 56 s (bands at 24 k-points) to 1.7 min (bands at 55 k-points) on 16 vCPUs (AMD EPYC), summing to 3.9 min.", "HSEsol single point with band energies (64 atoms, 6 k-points, bands at 3 k-points): 1.7 h on 32 vCPUs (Intel Xeon).", "Together these used 222 vCPU-hours."]}}